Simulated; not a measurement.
{"formula": "SrNi2TeO6", "space_group": "R3", "property": "refractive index and optical absorption", "method": {"name": "r²SCAN+U by independent particles, moved to HSE06's gap, without excitons, local fields, phonons or spin–orbit coupling", "program": "dft", "known_error": "We have no test on magnets, and in our tests on 54 other crystals with direct gaps over 1.2 eV, it missed the refractive index measured below the gap by 3% on average."}, "notes": ["In a magnet one shift for all transitions is crude, and those within an ion's own shell, which colour many such crystals, are missing. If p, d or f levels of Te form a band edge, spin–orbit coupling mixes them, which can brighten a weak or forbidden transition, though not one that parity forbids, and can shrink the spread between polarisations.", "The onsets share the error of HSE06's gap. In our tests on 44 magnetic insulators of 3d metals, HSE06 missed the measured gap, mostly an edge of absorption, by 0.7 eV on average, and was usually too wide.", "The remaining notes are on the crystal's structure and ground state.", "In our tests on oxides of divalent Mn or Ni, the gap in r²SCAN with a U was mostly too narrow, by up to 1.8 eV.", "r²SCAN+U can choose the wrong magnetic order, or give one to a crystal that really has none."], "values": {"refractive_index_at_long_wavelengths": 1.98, "electronic_permittivity": 3.92, "refractive_index_at_589_nm": 2.03, "refractive_index_at_589_nm_by_polarisation": {"across c": 2.04, "along c": 2.01}, "birefringence_at_long_wavelengths": 0.028, "birefringence_at_589_nm": 0.029, "abbe_number": 30, "onset_of_direct_absorption_at_1_per_μm_eV": 4.08, "onset_above_band_gap_eV": 0.5, "onset_of_direct_absorption_at_10_per_μm_eV": 4.67, "direct_absorption_at_589_nm_per_μm": 0, "efficiency_of_an_ideal_solar_cell_0.5_μm_thick_by_direct_absorption_percent": 0.1}, "structure": {"cell": {"a": 5.36, "c": 14.193}, "sites": [["Sr", "3a", 0, 0, 0], ["Ni", "3a", 0, 0, 0.2545], ["Ni", "3a", 0, 0, 0.4566], ["Te", "3a", 0, 0, 0.7701], ["O", "9b", 0.0042, 0.5627, 0.0283], ["O", "9b", 0.0188, 0.3865, 0.5157]], "relaxed_in": "r²SCAN+U (U = 2.4 eV on Ni)", "starting_structure": "a calculated one from the Open Quantum Materials Database"}, "ground_state": {"method": "r²SCAN+U", "program": "dft", "energy_above_hull_meV_per_atom": 81, "magnetic_order": "antiferromagnetic"}, "notes_on_the_results": {"notes": ["Every transition is moved up by 1.02 eV, which makes the least direct gap 3.60 eV, as in HSE06. The band gap in HSE06 is 3.58 eV, and without phonons nothing is absorbed between the two.", "The transition across r²SCAN+U's least direct gap is weak: its Kane energy 2|p|²/m is 0.09 eV, as a mean over polarisations (0.13 across c and 0.00 along c). That is summed over the 2 transitions within about 0.03 eV of the lowest. The first transition at that point whose mean Kane energy is 1 eV or more lies 0.72 eV higher.", "Direct absorption that is under 1 per μm, but can still matter in a thick piece, begins at the least direct gap of 3.60 eV.", "Some polarisation reaches 1 per μm at 4.01 eV, and at 4.27 eV all of them do, a spread of 0.26 eV. By axis, it is first reached at 4.01 eV across c and 4.27 eV along c.", "Up to 11 eV, the mean ε₂, smoothed by 0.1 eV, has peaks of 3.2 at 5.6 eV and 4.4 at 10.1 eV.", "The remaining notes are on the crystal's structure and ground state.", "The crystal lies 81 meV per atom above another structure of this formula, one from our own calculations in space group C2/m."]}, "run_times": {"this_property": ["HSE06 single point with band energies (20 atoms, 32 k-points, bands at 2 k-points, spin-polarised): 1.8 min on 16 vCPUs (AMD EPYC).", "r²SCAN+U single point with independent-particle optics (20 atoms, 196 k-points, 182 bands, k·p interpolation between the k-points, spin-polarised): 98 s on 16 vCPUs (AMD EPYC).", "r²SCAN+U single point with independent-particle optics (20 atoms, 196 k-points, 1 k-point for the optics, 60 empty bands, spin-polarised): 90 s on 16 vCPUs (AMD EPYC).", "Together these used 78 vCPU-minutes."]}}